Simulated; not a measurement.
{"formula": "Al2Se3", "space_group": "P3m1", "property": "refractive index and optical absorption", "method": {"name": "r²SCAN+rVV10 by independent particles, moved to HSE06's gap, without excitons, local fields, phonons or spin–orbit coupling", "program": "dft", "known_error": "In our tests on 54 crystals with direct gaps over 1.2 eV, it missed the refractive index measured below the gap by 3% on average, while Abbe numbers were about a quarter too high, and absorption near the edge was often only half the measured."}, "notes": ["Local fields would lower the index and the absorption most for light polarised perpendicular to its layers. In our tests on four layered semiconductors, that index less the one within the layers was 0.2 to 0.6 too high, so a large birefringence may be half the real one, and a small one many times too small or of the wrong sign.", "The onsets share the error of HSE06's gap. In our tests on 150 semiconductors to which it gave 1 to 4 eV, HSE06 missed the measured gap by 0.3 eV on average, and was up to about 1 eV too narrow in ionic ones.", "The remaining notes are on the crystal's structure and ground state.", "The gap in r²SCAN+rVV10 is typically 20 to 30% too narrow, by our tests."], "caution": "The crystal's structure or ground state is in some doubt; see the notes after the results.", "structure": {"cell": {"a": 3.751, "c": 9.421}, "sites": [["Al", "1a", 0, 0, 0], ["Al", "1b", "1/3", "2/3", 0.4106], ["Se", "1a", 0, 0, 0.2471], ["Se", "1b", "1/3", "2/3", 0.8849], ["Se", "1c", "2/3", "1/3", 0.5415]], "relaxed_in": "r²SCAN+rVV10", "starting_structure": "a calculated one from the Alexandria database"}, "values": {"refractive_index_at_long_wavelengths": 2.52, "electronic_permittivity": 6.37, "refractive_index_at_589_nm": 2.67, "refractive_index_at_589_nm_by_polarisation": {"across c": 2.64, "along c": 2.74}, "birefringence_at_long_wavelengths": 0.071, "birefringence_at_589_nm": 0.105, "abbe_number": null, "onset_of_direct_absorption_at_1_per_μm_eV": 3.04, "onset_above_band_gap_eV": 0.88, "onset_of_direct_absorption_at_10_per_μm_eV": 3.85, "direct_absorption_at_589_nm_per_μm": 0, "efficiency_of_an_ideal_solar_cell_0.5_μm_thick_by_direct_absorption_percent": 4.1}, "ground_state": {"method": "r²SCAN+rVV10", "program": "dft", "energy_above_hull_meV_per_atom": 22, "magnetic_order": "none"}, "notes_on_the_results": {"notes": ["Every transition is moved up by 0.40 eV, which makes the least direct gap 2.66 eV, as in HSE06. The band gap in HSE06 is 2.15 eV, and without phonons nothing is absorbed between the two.", "The transition across r²SCAN+rVV10's least direct gap, at M, is weak: its Kane energy 2|p|²/m is 0.08 eV, as a mean over polarisations (0.12 across c and 0.00 along c). The first transition at that point whose mean Kane energy is 1 eV or more lies 1.55 eV higher.", "Direct absorption that is under 1 per μm, but can still matter in a thick piece, begins at the least direct gap of 2.66 eV.", "The polarisations' onsets lie close together: their spread, from where one reaches 1 per μm to where all do, is 0.01 eV.", "Up to 10 eV, the mean ε₂, smoothed by 0.1 eV, has a peak of 16 at 6.4 eV.", "The mean index rises by 0.1304 from 656 to 486 nm, for an Abbe number of 12.8, which doesn't count, since the crystal absorbs at or near those wavelengths.", "Sunlight (AM1.5G) offers 11.5 mA/cm² above the band gap of 2.15 eV, of which a film 500 nm thick on a mirror, with no reflection at its front, absorbs 2.4 by direct transitions. With only the radiative loss of a perfect absorber with that gap, a film's efficiency would be 4.1%. With so indirect a gap a real film also absorbs with a phonon's help, as silicon does, and could be far more efficient.", "The remaining notes are on the crystal's structure and ground state.", "The crystal's relaxation began in space group Cm with 5 atoms in the primitive cell, and ended within 0.03 Å of the higher symmetry of space group P3m1.", "The crystal lies 22 meV per atom above another structure of this formula, one built by analogy with a form of GaCrSe₃, in space group Pnma.", "Another structure of this formula, a measured one (COD 2310488) in space group Cc, lies 16 meV per atom below the crystal."]}, "run_times": {"this_property": ["HSE06 single point with band energies (5 atoms, 72 k-points, bands at 3 k-points): 14 s on 16 vCPUs (AMD EPYC).", "r²SCAN+rVV10 single point with independent-particle optics (5 atoms, 144 k-points, 50 bands, k·p interpolation between the k-points): 27 s on 4 vCPUs (Intel Xeon).", "r²SCAN+rVV10 single point with independent-particle optics (5 atoms, 144 k-points, 1 k-point for the optics, 10 empty bands): 21 s on 4 vCPUs (Intel Xeon).", "Together these used 6.9 vCPU-minutes."]}}